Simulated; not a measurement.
{"formula": "LaCu4Zn8", "space_group": "I4/mmm", "property": "orbital make-up of the electronic states", "method": {"name": "r²SCAN, with Löwdin's projections of the states", "program": "our DFT code", "known_error": "In our tests on 61 crystals, our DFT code and VASP agreed within 0.05 eV on a centre and 1 point on a share nine times in ten, but another choice of orbitals often changes a share by 10 to 60% of itself, and typically moves a centre by 0.1 eV, or by 0.3 for an early metal's d and 0.7 for a metal's p."}, "notes": ["Our DFT code projects the states on free atoms' orbitals, made orthogonal by Löwdin's method, and our own script averages over energy, so counts and shares are approximate.", "A shell's centre is the mean energy of the middle 80% of its filled states, over all its element's atoms, and its marks are the means around their 10% and 90% points. Its count includes its share of the bonds, so a formally empty shell has one too.", "In our tests against measurement (in arXiv:1505.05245 and arXiv:2007.11150), r²SCAN put the d states of Zn and Cd 1.6 to 3.2 eV too high.", "Energies are from the Fermi level, and states are counted down to −12 eV, or −17 for La 5d and Zn 3d. A shell may have gaps between its marks, so its centre is a mean and needn't be a level. Weight in a distant band can pull a mark far out, and the centre too.", "Densities of states are of both spins, and are converged to about 5%, except beside narrow peaks and in dips. Those at the Fermi level are averaged over about 0.1 eV, so beside a steep edge they take in its tail.", "The d shell of La is wide enough to take in part of the neighbours' states, so its weight in the filled states and at the Fermi level can be too high.", "The f shell of La is empty in the free atom, so its count is mixed in from other states, and its weight in the filled states and at the Fermi level depends much on the projection."], "caution": "Some of these results are doubtful; see the notes after them.", "values": {"filled_shells": {"La 5d": {"electrons_per_atom": 3.3, "centre_eV": -2.12, "lower_mark_eV": -6.4, "upper_mark_eV": -0.2}, "La 4f": {"electrons_per_atom": 0.2, "centre_eV": -2.08, "lower_mark_eV": -6.1, "upper_mark_eV": -0.2}, "Cu 3d": {"electrons_per_atom": 9.8, "centre_eV": -3.23, "lower_mark_eV": -4.3, "upper_mark_eV": -2.3}, "Zn 3d": {"electrons_per_atom": 10.0, "centre_eV": -7.49, "lower_mark_eV": -8.0, "upper_mark_eV": -7.0}}, "states_at_the_fermi_level_per_eV_per_atom": 0.43, "mean_states_per_eV_per_atom_in_ranges_from_the_fermi_level": {"−1.5 to 0 eV": 0.4, "−0.3 to 0 eV": 0.46, "0 to 0.3 eV": 0.35, "0 to 1.5 eV": 0.27}, "shares_at_the_fermi_level_percent": {"La 5d": 29, "Cu 3d": 9, "La 4f": 2, "Zn 3d": 1, "the rest": 59}, "states_at_the_fermi_level_per_eV_per_atom_of_its_element": {"La 5d": 1.6, "La 4f": 0.093, "Cu 3d": 0.13, "Zn 3d": 0.009}}, "structure": {"cell": {"a": 8.899, "c": 4.86}, "sites": [["La", "2a", 0, 0, 0], ["Cu", "8f", 0.25, 0.25, 0.25], ["Zn", "8i", 0.353, 0, 0], ["Zn", "8j", 0.2711, 0.5, 0]], "relaxed_in": "r²SCAN", "starting_structure": "a calculated one from the Alexandria database"}, "ground_state": {"method": "r²SCAN", "program": "our DFT code", "energy_above_hull_meV_per_atom": 47, "magnetic_order": "none"}, "notes_on_the_results": {"notes": ["Within 1.5 eV of the Fermi level the density of states, per eV and atom and averaged over about 0.1 eV, is highest (0.46) at −0.10 eV. Within 1.5 eV of the Fermi level it is lowest (0.22) at +0.65 eV.", "The rest of the states lies in shells that aren't named, such as most elements' outer s, or in no orbital, as between the atoms. At the Fermi level it is so large that the named shells are a poor description. Most metals' empty p shells aren't projected on, so their neighbours' counts and shares take in part of that weight."]}, "run_times": {"this_property": ["Our DFT code, r²SCAN single point with density of states (13 atoms, 8×8×8 k-mesh, 16×16×16 k-mesh for the density of states): 50 s on 16 vCPUs (AMD EPYC)."]}}